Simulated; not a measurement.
{"formula": "Th2Fe7", "space_group": "P6_3/mmc", "property": "magnetic ground state among collinear orders", "method": {"name": "r²SCAN", "program": "dft", "known_error": "On metals of V to Ni other than oxides and halides in our tests, it told rightly whether a magnet has a net moment or is an antiferromagnet in 82 of 96, made strong magnets' net moments 14% too large on average, and gave moments to 13 of 22 that have no magnetic order. Its competing phases and elements may have used any of our builds. Put on one zero, their energies agreed within 0.13 meV per atom in nine of ten, but about one magnetic run in fifty ended in another state."}, "notes": ["The moments are spins alone, and a site's is that within a sphere whose radius is about 0.4 of its atom's shortest bond.", "A label such as Th1 counts that element's sites, in the structure's order.", "The values with spin–orbit coupling rest on a further run, with no atom moved and the spins started along c. All the others leave it out.", "Moments that are too large can reverse the polarisation's sign, as they do in iron.", "r²SCAN puts the magnetic metals Cr, Fe and Co too low in energy beside many of their compounds, so one that has been made can seem unstable, most of all where that element is among its competing phases.", "In our tests r²SCAN made most magnetic metals' net moments too large, a few by over half. A weak moment can be several times too large, and even a large one may not be real."], "caution": "Some of these results are doubtful; see the notes after them.", "structure": {"cell": {"a": 5.172, "c": 24.824}, "sites": [["Th", "4f", "1/3", "2/3", 0.0271], ["Th", "4f", "1/3", "2/3", 0.1741], ["Fe", "2a", 0, 0, 0], ["Fe", "4e", 0, 0, 0.1681], ["Fe", "4f", "1/3", "2/3", 0.6675], ["Fe", "6h", 0.8332, 0.6664, 0.25], ["Fe", "12k", 0.1651, 0.3302, 0.5864]], "relaxed_in": "r²SCAN", "starting_structure": "a calculated one from the Materials Project"}, "values": {"magnetic_order": "ferromagnetic", "kind_of_order_is_decided_in_this_method": true, "net_moment_μB_per_formula_unit": 15.41, "magnetisation_T": 1.25, "site_moments_μB": {"Th1": -0.46, "Th2": -0.43, "Fe1": 2.5, "Fe2": 2.71, "Fe3": 2.67, "Fe4": 2.67, "Fe5": 2.59}, "spin_polarisation_at_fermi_level_percent": -41, "with_spin_orbit": {"sizes_of_spin_moments_μB": {"Th": 0.43, "Fe": {"from": 2.49, "to": 2.71}}, "net_spin_moment_μB_per_formula_unit": 15.45}, "without_it_on_the_same_k_points": {"sizes_of_spin_moments_μB": {"Th": 0.45, "Fe": {"from": 2.5, "to": 2.71}}, "net_spin_moment_μB_per_formula_unit": 15.37}, "list_of_orders": [{"order": "parallel spins", "energy_meV_per_magnetic_atom": 0}, {"order": "spins opposed in none of the Fe2–Fe5 pairs at 2.51 Å, none of the Fe3–Fe5 pairs at 2.51 Å, none of the Fe2–Fe4 pairs at 2.52 Å and half of the Fe1–Fe5 pairs at 2.61 Å", "energy_meV_per_magnetic_atom": 22}, {"order": "spins opposed in 1/4 of the Fe2–Fe5 pairs at 2.51 Å, none of the Fe3–Fe5 pairs at 2.51 Å, none of the Fe2–Fe4 pairs at 2.52 Å and none of the Fe1–Fe5 pairs at 2.61 Å", "energy_meV_per_magnetic_atom": 34}, {"order": "spins opposed in all of the Fe2–Fe5 pairs at 2.51 Å, all of the Fe3–Fe5 pairs at 2.51 Å, none of the Fe2–Fe4 pairs at 2.52 Å and none of the Fe1–Fe5 pairs at 2.61 Å", "energy_meV_per_magnetic_atom": 86}]}, "measured": ["Measured: saturation moment per atom 1.07 μB (Ce2Ni7 type, 0 K)."], "ground_state": {"method": "r²SCAN", "program": "dft", "energy_above_hull_meV_per_atom": 36}, "notes_on_the_results": {"notes": ["By their coarse meshes of k-points, the list's energies can be several meV off.", "The polarisation is averaged over about 0.1 eV, and is negative since it favours the minority spin.", "The opposed moments on Th are too small to count in the order's name, and over 0.5 μB they would make it ferrimagnetic.", "This is the lowest state found from 20 collinear starts. The list's distances and energies, per Fe, are from rougher runs with fewer k-points, on the structure relaxed from parallel spins. With the two compared states relaxed and with the full k-points, the best other state lies 14.3 meV per Fe higher. The list leaves out further states, from +122 up.", "The best other state, which lay at +22 meV per Fe in the rougher runs, has relaxed into a structure that differs from the ground state's by a strain of up to 1.0% and shifts of up to 0.13 Å. A start with parallel spins that is relaxed from there reaches no clearly lower form."]}}